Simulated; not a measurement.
{"property": "migration barrier, by several methods", "host": "ZrO2", "host_structure": "tetragonal", "defect": "interstitial B", "charge": 3, "unpaired_electrons": 0, "definition": "The highest point of the lowest path that was found on which the guest can travel without end in at least one direction, counted from the defect's lowest form (a form is a relaxed local minimum), at a fixed charge and spin. As for diffusion in equilibrium, the path needn't pass through that form, though a guest that starts there has to get out of it first. The guest may take a host atom's site while that atom stays beside it (within 3.3 Å for the lowest form, unless the path has a lower one, and about 4.7 Å on the way, or 0.3 Å more in the larger cell). It leaves out the energy to form the defect, and any trapping at others. That path is r²SCAN's, for travel within the (0 0 1) plane. A rough first look in r²SCAN tried the charges +3, +1 and −1. This one was taken as the lowest of those over part of the gap. It needn't be the stable one at a given Fermi level.", "in_every_method": "The structures are r²SCAN's, in fixed supercells on the host's r²SCAN lattice, and the other methods' values are at those. A method shares the doubts of those that it builds on. There is no zero-point, thermal or spin–orbit term, and the two functionals have no added dispersion term. The values are for supercells with no spin polarisation, and a state with opposite moments on two parts of the defect can be lower. A charged cell has a uniform background, and no correction, which would nearly cancel in a barrier.", "check_against_measurements": "The only measured barriers of interstitials in oxides were of H, Li and He in TiO₂, SnO₂ and In₂O₃. The methods agreed far better with each other than with those. The search can miss a lower form or path, which no later method would mend, and a measured barrier can include trapping or be along a harder direction.", "methods": [{"method": "r²SCAN", "program": "dft", "how": "Plane-wave PAW DFT, on the host's r²SCAN lattice, with the supercell fixed and all atoms free. Forms were relaxed from many starts and joined by climbing-image elastic bands, in r²SCAN at 420 eV, in 96 sites with one mean-value k-point. The search then went on from its low forms and hops in 216 sites with the Γ point. In all it took 139 relaxations and 107 bands in r²SCAN. r²SCAN's barrier is from single points on the deciding structures, at 520 eV with one mean-value k-point. Those runs were made earlier, and aren't among the times below.", "known_error": "It missed 5 measured barriers in oxides by 0.42 eV on average (at worst 1.16 too low).", "doubts": ["Some of these results are doubtful; see the notes after them."], "barrier_eV": 1.14, "notes_on_the_results": {"doubts": ["With this defect the whole of the smaller supercell can distort from the tetragonal structure, and fall in r²SCAN by 0.2 eV. The barrier is for a host that doesn't, and since the search sets aside any path on which it does, a lower one is likelier than usual."]}}, {"method": "HSE06", "program": "dft", "how": "r²SCAN's value, plus the change from r²SCAN to HSE06 in self-consistent single points, in 96 sites at 520 eV with one mean-value k-point.", "known_error": "It missed 5 measured barriers in oxides by 0.44 eV on average (at worst 1.17 too low).", "doubts": ["Some of these results are doubtful; see the notes after them."], "barrier_eV": 1.24, "notes_on_the_results": {"doubts": ["In earlier runs, with structures that HSE06 relaxed itself, its barrier was 1.13 eV, so r²SCAN's may not suit this or the later methods."]}}, {"method": "RPA+ on r²SCAN's orbitals", "program": "dft", "how": "r²SCAN's value, plus the change from r²SCAN to exact exchange with random-phase correlation and a local short-range correction, evaluated once on r²SCAN's orbitals. That is for the whole cell of 96 sites at 500 eV, without the cores' correlation, at the one k-point (½, ½, 0).", "known_error": "It missed 5 measured barriers in oxides by 0.47 eV on average (at worst 1.16 too low). Another k-point moved its change by up to 0.24 eV in a test with a small gap, and by 0.03 or less in four others.", "barrier_eV": 1.22, "each_run_with_its_scf": ["26.1 minutes on 32 vCPUs, with 25 GiB", "32.5 minutes on 32 vCPUs, with 25 GiB"]}, {"method": "RPA+ on HSE06's orbitals", "program": "dft", "how": "HSE06's value, plus the change from HSE06 to exact exchange with random-phase correlation and a local short-range correction, evaluated once on HSE06's orbitals. That is for the whole cell of 96 sites at 500 eV, without the cores' correlation, at the one k-point (½, ½, 0).", "known_error": "It missed 5 measured barriers in oxides by 0.47 eV on average (at worst 1.16 too low). Other k-points moved its change by up to 0.05 eV in five hops in Si and Ge.", "barrier_eV": 1.24, "each_run_with_its_scf": ["38.8 minutes on 32 vCPUs, with 37 GiB", "33.6 minutes on 32 vCPUs, with 37 GiB"]}, {"method": "CCSD(T) embedded in RPA+", "program": "dft", "how": "The value in RPA+ on HSE06's orbitals, plus the change when coupled cluster with singles, doubles and perturbative triples replaces it for 72 electrons on and around 1 B, 6 O and 3 Zr, in the same cell and at the same k-point. It keeps about 8 to 11 virtual natural orbitals for each occupied one, with an MP2 correction for more. The rest of the crystal stays in RPA+.", "known_error": "It missed 5 measured barriers in oxides by 0.46 eV on average (at worst 1.13 too low). A larger region or more virtual orbitals moved it by up to 0.03 eV in five simple closed-shell hops.", "barrier_eV": 1.32, "each_run_with_its_scf_and_rpa": ["95.9 minutes on 32 vCPUs, with 38 GiB", "85.3 minutes on 32 vCPUs, with 38 GiB"]}], "warnings_in_those_runs": {"correlation_precision": "With these settings, the correlated method runs partly below double precision."}, "structures": {"about": "r²SCAN's places in the smaller cell, in Å, of the atoms near the change, at the minimum and then at the saddle, where like atoms are paired by nearness. The saddle needn't lie beside the minimum, so the arrows needn't show a single hop, and an atom's periodic image may be nearer to the guest than the place that is shown. A star marks CCSD(T)'s region.", "unit_cell_ang": [[3.601, 0.0, 0.0], [0.0, 3.601, 0.0], [0.0, 0.0, 5.227]], "supercell_ang": [[0.0, 0.0, 10.454], [7.202, 7.202, 5.227], [-7.202, 7.202, -5.227]], "atoms": ["B* 0.00 0.00 0.00 → 1.68 -0.34 0.94", "O* -0.08 1.25 0.79 → -0.04 1.97 1.05", "O* 1.90 0.28 1.74 → 1.82 0.59 1.94", "O* 1.25 0.08 -0.79 → 1.78 0.03 -0.42", "O* 0.08 -1.25 0.79 → 0.59 -1.25 1.15", "O* -1.25 -0.08 -0.79 → -1.70 0.00 -1.05", "O* 3.58 -1.80 1.03 → 3.19 -1.33 1.06", "Zr* -1.87 1.98 -0.15 → -1.73 1.80 -0.01", "Zr* 1.98 1.87 0.15 → 1.83 2.08 0.03", "Zr* -0.01 3.71 2.69 → 0.00 3.60 2.60", "Zr 1.87 -1.98 -0.15 → 1.85 -2.23 -0.31", "Zr 0.00 0.00 2.74 → -0.09 0.01 2.85", "O -1.68 3.46 1.45 → -1.82 3.69 1.55", "O -1.90 -0.28 1.74 → -1.75 -0.10 1.58", "O 1.71 3.42 1.60 → 1.81 3.67 1.56", "O 0.28 -1.90 -1.74 → 0.17 -1.88 -1.52", "O -0.28 1.90 -1.74 → 0.09 1.84 -1.54", "O -0.10 1.89 3.56 → -0.06 1.89 3.73", "Zr -1.98 -1.87 0.15 → -1.89 -1.80 -0.03", "Zr 0.00 0.00 -2.74 → -0.07 0.01 -2.59", "Zr 3.62 0.04 2.66 → 3.72 -0.01 2.75", "O 3.74 1.94 1.15 → 3.67 1.97 1.05", "O -1.94 3.74 -1.15 → -1.83 3.55 -1.08"]}, "run_times": ["r²SCAN single point, in the DFT code, 2 runs (97 atoms): 12 to 13 s each on 16 vCPUs (AMD EPYC).", "HSE06 single point, in the DFT code, 2 runs (97 atoms): 58 s each on 16 vCPUs (AMD EPYC).", "RPA+ single point on r²SCAN's orbitals, in the DFT code, 2 runs (97 atoms): 1,568 to 1,953 s each on 32 vCPUs (AMD EPYC).", "RPA+ single point on HSE06's orbitals, in the DFT code, 2 runs (97 atoms): 2,016 to 2,327 s each on 32 vCPUs (AMD EPYC).", "CCSD(T) within RPA+ single point on HSE06's orbitals, in the DFT code, 2 runs (97 atoms): 5,122 to 5,754 s each on 32 vCPUs (AMD EPYC)."]}